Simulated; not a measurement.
{"series": "Guests making the same hops into vacancies of amorphous Ni₅₅W₄₅, in which only the guest changes", "guest": "B", "host": "amorphous Ni₅₅W₄₅", "what": "One B atom on a site of Ni or W, hopping into a vacancy of that site's element beside it. A real glass needn't diffuse by vacancies, which can close up, above all when it's warm.", "method": "Plane-wave PAW DFT in our DFT code, in neutral cells at the host's own lattice, with a Gaussian smearing of 0.1 eV and no vibrational terms. r²SCAN relaxed the atoms to about 0.025 eV/Å, and ran climbing-image elastic bands to 0.06, at the one k-point (¼, ¼, ¼) and without the program's default test that a top has only one unstable direction. Its energies are single points with a search for lower electronic states, on a shifted 2×2×2 mesh, with a smooth cutoff centred on 510 eV, and are extrapolated to no smearing. PBEsol and RPBE have the same structures, scaled to the host's volume in that functional, with no relaxation or search of their own, so a very low barrier can come out negative. They start from r²SCAN's state, or for a foreign guest from V to Ni afresh, with a moment on it.", "search": "The learned potential PET-MAD-S 1.6 tried 24 random vacancies, each with up to three of its nearest like atoms. 18 stayed open at both ends of a hop with a barrier, and each took its easiest such hop. r²SCAN ran 12 of them for the host's own atom, and these are among those that it confirmed. So they aren't a fair sample of all its sites, and probably favour that atom over a guest. A guest starts from that atom's band. The potential also relaxed three bowed paths for it, and r²SCAN ran the lowest that went another way, if that was about as low. Other neighbours' hops, and the vacancy's way back round the guest, weren't tried.", "definitions": "The substitution energy is that of exchanging a host atom for the guest, with both elements as reservoirs. It and the binding count from any lower state to which the host relaxed once its atom was put back (host_settled_by_eV). A vacancy's formation energy is against its own element too. The binding is positive where the guest makes the vacancy cheaper to form. The barrier is the path's top over its start. The activation over the host's own atom is the guest's barrier, less that atom's on the same hop and less the binding. An element's reference is its crystal, relaxed in each functional: α-rhombohedral B; face-centred cubic Ni (μB an atom: 0.7 in r²SCAN, 0.6 in PBEsol, 0.7 in RPBE); body-centred cubic W. A rate is (kT/h) exp(−barrier/kT), with that prefactor assumed, for a guest that is already at the start. It ignores the hop back, and so is no rate of diffusion. Neighbours lie within 0.45 Å of the sum of the two covalent radii. Charges and volumes are Bader's, and are null where the program warned of unstable basins at or beside the guest, and for Be, whose charges proved erratic. Moments are Hirshfeld's, and in a host that is otherwise no magnet a small one on the cell alone may be an artefact. atoms_near lists those within 3.6 Å of the guest, by their x, y and z from it in Å. band is at the one k-point, and gives each image's distance of the guest from its start in Å, and its energy in eV. Of the other bands, an unfinished one was usually stopped as too high, so its top is no saddle, and one to no well ends under 0.05 eV below its top. band's_warnings are the program's own codes. estimated_change_at_a_relaxed_volume_eV comes from the pressures and the bulk modulus, and isn't included in any value.", "lab_check": "This missed its check. In 14 cases in glasses of metals alone, changes between guests in the main method's mean activation over the host's own atom were set against those in measured activation energies of diffusion (Hahn et al., 1987; Dörner and Mehrer, 1991; Sharma et al., 1994; Faupel et al., 2003). They were off by a mean of 0.28 eV, or 99% of their measured size, and 3 of the 6 over 0.3 eV had the right sign. No barrier, binding, substitution energy or vacancy's energy was checked by itself.", "known_errors": "Sites differ, and one guest's barriers in one host scatter by a median 60% of their mean. A missed path leaves a barrier too high. Twice as many bowed paths from another seed moved 48 barriers by a mean of 0.000 eV (0.0% of their mean size). Going from the one k-point to the mesh moved 1309 barriers of voids and vacancies by a mean of 0.05 eV (5% of their mean size), and a 3×3×3 mesh then moved 16 voids' barriers by a mean of 0.02 eV (1% of their mean size). VASP's r²SCAN, on the same structures, differed from 23 barriers by a mean of 0.005 eV (0.5% of their mean size). The test of a top's order left 13 voids' barriers unchanged, 12 of them in metallic glasses. Three more, in trial cells of nitrides, gave no comparison, as the repeat found a lower start. No larger cell was tried.", "the_host": {"cells": "3 periodic cells with no surface, chosen from four or five for a low energy and no strong Bragg peak, though so small a cell can be partly ordered or demixed. Learned potentials quenched them from the melt (NEP89, under 1 GPa, at about 2 and 30 K/ps; PET-MAD-S 1.6 at about 60 K/ps). The learned PET-MAD-S 1.6 annealed each briefly and kept whichever of 520 or more local disturbances, swaps of unlike atoms among them, lowered it, and r²SCAN relaxed it to about zero stress. Such a glass can still settle further, and a deposited film can be more porous, less pure or crystalline.", "atoms_in_a_cell": {"Ni": 55, "W": 45}, "in_r²SCAN_without_spin": {"density_g_cm3": 14.75, "one_cell's_rough_bulk_modulus_GPa": 280, "states_at_the_Fermi_level_per_eV_and_atom": 0.85, "mean_Bader_charges_e": {"Ni": -0.38, "W": 0.46}}}, "over_the_hops": {"on_Ni_sites": {"substitution_energy_eV": {"count": 3, "mean": {"r²SCAN": -0.02, "PBEsol": 0.01, "RPBE": 0.06}, "r²SCAN's_range": [-0.56, 0.86], "r²SCAN's_standard_error": 0.45, "methods'_agreement_beyond_0.05_eV": {"on_each_member's_sign": {"agree": 3, "disagree": 0}, "on_each_pair's_order": {"agree": 3, "disagree": 0}}}, "binding_to_the_vacancy_eV": {"count": 2, "mean": {"r²SCAN": 0.15, "PBEsol": 0.16, "RPBE": 0.12}, "r²SCAN's_range": [0.05, 0.25], "r²SCAN's_standard_error": 0.1, "methods'_agreement_beyond_0.05_eV": {"on_each_member's_sign": {"agree": 1, "disagree": 0, "too_close_to_tell": 1}, "on_each_pair's_order": {"agree": 1, "disagree": 0}}}, "barrier_eV": {"count": 2, "mean": {"r²SCAN": 0.7, "PBEsol": 0.73, "RPBE": 0.63}, "r²SCAN's_range": [0.5, 0.9], "r²SCAN's_standard_error": 0.2, "methods'_agreement_beyond_0.05_eV": {"on_each_member's_sign": {"agree": 2, "disagree": 0}, "on_each_pair's_order": {"agree": 1, "disagree": 0}}}, "activation_over_the_host's_own_atom_eV": {"count": 2, "mean": {"r²SCAN": -0.53, "PBEsol": -0.51, "RPBE": -0.49}, "r²SCAN's_range": [-1.61, 0.55], "r²SCAN's_standard_error": 1.08, "methods'_agreement_beyond_0.05_eV": {"on_each_member's_sign": {"agree": 2, "disagree": 0}, "on_each_pair's_order": {"agree": 1, "disagree": 0}}}}, "on_W_sites": {"substitution_energy_eV": {"count": 1, "mean": {"r²SCAN": 0.92, "PBEsol": 0.86, "RPBE": 0.9}, "methods'_agreement_beyond_0.05_eV": {"on_each_member's_sign": {"agree": 1, "disagree": 0}}}, "binding_to_the_vacancy_eV": null, "barrier_eV": null, "activation_over_the_host's_own_atom_eV": null}}, "hops": [{"hop": 1, "cell": 2, "between_sites_of": "Ni", "barrier_eV": {"r²SCAN": 0.9, "PBEsol": 0.82, "RPBE": 0.76}, "end_over_start_eV": {"r²SCAN": 0.17, "PBEsol": 0.11, "RPBE": 0.0}, "substitution_energy_eV": {"r²SCAN": -0.37, "PBEsol": -0.31, "RPBE": -0.23}, "binding_to_the_vacancy_eV": {"r²SCAN": 0.05, "PBEsol": 0.03, "RPBE": 0.03}, "activation_over_the_host's_own_atom_eV": {"r²SCAN": 0.55, "PBEsol": 0.55, "RPBE": 0.5}, "barrier_of_the_host's_own_atom_eV": {"r²SCAN": 0.3, "PBEsol": 0.24, "RPBE": 0.23}, "vacancy's_formation_energy_with_no_guest_eV": {"r²SCAN": 2.0, "PBEsol": 2.16, "RPBE": 1.98}, "log10_of_the_hop's_rate_per_s": {"100 °C": {"r²SCAN": 0.7, "PBEsol": 1.8, "RPBE": 2.7, "spread": 2.0}, "400 °C": {"r²SCAN": 6.4, "PBEsol": 7.0, "RPBE": 7.5, "spread": 1.1}}, "in_r²SCAN": {"with_no_vacancy": {"distance_from_the_site_Å": 0.1, "neighbours": {"Ni": {"count": 3, "shortest_Å": 2.12, "mean_Å": 2.27}, "W": {"count": 6, "shortest_Å": 2.34, "mean_Å": 2.5}}, "charge_e": -0.72, "volume_Å³": 9.5, "moment_μB": 0.0}, "at_the_start": {"neighbours": {"Ni": {"count": 2, "shortest_Å": 2.13, "mean_Å": 2.17}, "W": {"count": 6, "shortest_Å": 2.35, "mean_Å": 2.5}}, "charge_e": -0.77, "volume_Å³": 10.0, "moment_μB": 0.0, "cell's_moment_μB": 1.0, "atoms_near": "Ni 1.53 -1.07 -1.02; Ni -2.06 -0.69 0.41; W -1.55 1.42 -1.04; W 0.60 2.20 0.76; W -0.86 -1.68 -1.53; W 1.87 -0.02 1.58; Ni 0.85 -2.25 0.88; W 0.77 1.07 -2.20; W -1.65 1.24 1.89; Ni 2.72 1.05 -0.48; W -1.34 -3.06 0.91; Ni 0.47 1.15 3.28"}, "at_the_top": {"neighbours": {"Ni": {"count": 3, "shortest_Å": 2.0, "mean_Å": 2.05}, "W": {"count": 4, "shortest_Å": 2.29, "mean_Å": 2.4}}, "charge_e": -0.59, "volume_Å³": 9.1, "moment_μB": 0.0, "cell's_moment_μB": 1.0, "atoms_near": "Ni -1.38 -0.56 -1.33; Ni 0.79 -1.79 -0.66; Ni 0.58 1.22 1.59; W 2.28 0.18 0.00; W -1.72 1.49 0.38; W 0.71 2.17 -0.95; W 0.04 -1.31 2.17; Ni -1.54 0.59 2.64; W -2.91 -0.83 0.78; Ni 1.62 -0.90 -2.70; W -1.16 -3.07 -0.77; W -1.34 1.55 -2.79; W 2.50 -2.18 1.09"}, "moving_most_across_the_top": "the guest", "at_the_end": {"neighbours": {"Ni": {"count": 3, "shortest_Å": 2.12, "mean_Å": 2.18}, "W": {"count": 5, "shortest_Å": 2.27, "mean_Å": 2.44}}, "charge_e": -0.77, "volume_Å³": 9.5, "moment_μB": 0.0}, "jump_Å": 3.04, "neighbours_left_behind": 7, "other_atoms_that_moved_over_1_Å": ["Ni 1.5"], "band": [[0.0, 0.0], [0.3, 0.23], [1.7, 0.92], [2.1, 0.47], [2.3, 0.1], [2.4, 0.55], [2.9, 0.18], [3.0, 0.19]], "band's_warnings": ["neb_end_point"], "other_bands'_tops_eV": ["0.92"], "moved_with_spin": false, "rise_in_the_cell's_pressure_from_start_to_top_GPa": 0.0, "estimated_change_at_a_relaxed_volume_eV": {"barrier": 0.0}}, "notes_on_the_results": {"doubts": ["At the end, a host atom lies over 1 Å from its place in the hop of the host's own atom."]}}, {"hop": 2, "cell": 2, "between_sites_of": "W", "no_barrier": "Beside this guest, a host atom (Ni) moved into the vacancy, so the guest doesn't make this hop.", "no_binding": "The vacancy didn't stay open beside this guest.", "substitution_energy_eV": {"r²SCAN": 0.92, "PBEsol": 0.86, "RPBE": 0.9}, "barrier_of_the_host's_own_atom_eV": {"r²SCAN": 0.96, "PBEsol": 0.93, "RPBE": 0.91}, "vacancy's_formation_energy_with_no_guest_eV": {"r²SCAN": 1.84, "PBEsol": 1.93, "RPBE": 1.64}, "in_r²SCAN": {"with_no_vacancy": {"distance_from_the_site_Å": 0.8, "neighbours": {"Ni": {"count": 2, "shortest_Å": 2.13, "mean_Å": 2.18}, "W": {"count": 6, "shortest_Å": 2.35, "mean_Å": 2.52}}, "charge_e": -0.7, "volume_Å³": 10.0, "moment_μB": 0.0}, "at_the_start": {"neighbours": {"Ni": {"count": 4, "shortest_Å": 2.05, "mean_Å": 2.22}, "W": {"count": 4, "shortest_Å": 2.22, "mean_Å": 2.4}}, "charge_e": -0.58, "volume_Å³": 9.0, "moment_μB": 0.0, "atoms_near": "Ni 0.15 0.61 -1.96; Ni -1.17 -1.47 -0.98; W 0.25 1.22 1.85; Ni -1.25 1.89 -0.33; W -2.16 -0.01 1.06; Ni 1.72 -1.24 1.13; W 2.23 0.83 -0.39; W -0.49 -1.93 1.64; Ni 0.88 2.82 -0.78; W -2.97 0.16 -1.43; W 0.45 -1.70 -2.92; W 0.65 -3.31 -0.56; W 2.82 -1.94 -1.10"}}}, {"hop": 3, "cell": 3, "between_sites_of": "Ni", "barrier_eV": {"r²SCAN": 0.5, "PBEsol": 0.63, "RPBE": 0.5}, "end_over_start_eV": {"r²SCAN": 0.09, "PBEsol": 0.2, "RPBE": 0.11}, "substitution_energy_eV": {"r²SCAN": 0.86, "PBEsol": 0.91, "RPBE": 0.86}, "binding_to_the_vacancy_eV": {"r²SCAN": 0.25, "PBEsol": 0.28, "RPBE": 0.22}, "activation_over_the_host's_own_atom_eV": {"r²SCAN": -1.61, "PBEsol": -1.57, "RPBE": -1.47}, "barrier_of_the_host's_own_atom_eV": {"r²SCAN": 1.86, "PBEsol": 1.93, "RPBE": 1.76}, "vacancy's_formation_energy_with_no_guest_eV": {"r²SCAN": 0.44, "PBEsol": 0.55, "RPBE": 0.38}, "log10_of_the_hop's_rate_per_s": {"100 °C": {"r²SCAN": 6.1, "PBEsol": 4.3, "RPBE": 6.1, "spread": 1.8}, "400 °C": {"r²SCAN": 9.4, "PBEsol": 8.4, "RPBE": 9.4, "spread": 1.0}}, "host_settled_by_eV": {"r²SCAN": 0.02}, "in_r²SCAN": {"with_no_vacancy": {"distance_from_the_site_Å": 0.5, "neighbours": {"Ni": {"count": 3, "shortest_Å": 2.15, "mean_Å": 2.21}, "W": {"count": 5, "shortest_Å": 2.38, "mean_Å": 2.45}}, "charge_e": -0.69, "volume_Å³": 9.6, "moment_μB": 0.0}, "at_the_start": {"neighbours": {"Ni": {"count": 4, "shortest_Å": 2.11, "mean_Å": 2.23}, "W": {"count": 5, "shortest_Å": 2.36, "mean_Å": 2.53}}, "charge_e": -0.62, "volume_Å³": 9.6, "moment_μB": 0.0, "atoms_near": "Ni 1.19 -1.34 -1.11; Ni -1.77 1.05 -0.65; Ni 0.21 0.81 -2.05; W 1.41 0.62 1.79; Ni 2.29 0.66 -0.57; W 0.44 -2.12 1.15; W -1.23 -1.47 -1.58; W -2.27 -1.16 0.77; W 0.60 2.56 -0.52; W -2.30 1.14 1.93; W -0.47 -0.85 3.20; Ni -0.77 3.08 1.42; Ni 3.01 -1.56 1.01"}, "at_the_top": {"neighbours": {"Ni": {"count": 3, "shortest_Å": 2.08, "mean_Å": 2.2}, "W": {"count": 3, "shortest_Å": 2.16, "mean_Å": 2.23}}, "charge_e": -0.59, "volume_Å³": 9.9, "moment_μB": 0.0, "atoms_near": "Ni 0.85 1.13 -1.52; Ni 1.84 -1.08 -0.20; W 0.19 2.01 0.77; W -0.69 -2.06 -0.15; W -1.57 -0.39 1.71; Ni -0.31 -0.80 -2.22; W 1.24 -1.62 2.21; Ni 2.37 0.59 1.92; Ni 0.28 0.80 3.00; W 3.10 1.10 -0.35; W -3.40 -0.70 -0.60; Ni -1.81 2.14 2.14"}, "moving_most_across_the_top": "the guest", "at_the_end": {"neighbours": {"Ni": {"count": 4, "shortest_Å": 2.15, "mean_Å": 2.2}, "W": {"count": 4, "shortest_Å": 2.22, "mean_Å": 2.32}}, "charge_e": -0.79, "volume_Å³": 9.1, "moment_μB": 0.0}, "jump_Å": 2.82, "neighbours_left_behind": 6, "other_atoms_that_moved_over_1_Å": ["W 1.2"], "band": [[0.0, 0.0], [0.3, 0.11], [0.7, 0.35], [1.1, 0.58], [1.4, 0.57], [1.9, 0.59], [2.4, 0.4], [2.8, 0.2]], "other_bands'_tops_eV": ["0.59"], "moved_with_spin": false, "rise_in_the_cell's_pressure_from_start_to_top_GPa": 0.82, "estimated_change_at_a_relaxed_volume_eV": {"barrier": 0.05}}}, {"hop": 4, "cell": 3, "between_sites_of": "Ni", "no_barrier": "From both sites the guest relaxed to within 1 Å of one place, so it makes no hop between them.", "no_binding": "The guest's places with and without the vacancy are 1.7 Å apart, so the difference between two sites might count as binding.", "doubts": ["At the start, the guest lies over 1 Å from its place in the hop of the host's own atom."], "substitution_energy_eV": {"r²SCAN": -0.56, "PBEsol": -0.58, "RPBE": -0.44}, "barrier_of_the_host's_own_atom_eV": {"r²SCAN": 0.22, "PBEsol": 0.19, "RPBE": 0.18}, "vacancy's_formation_energy_with_no_guest_eV": {"r²SCAN": 1.72, "PBEsol": 1.87, "RPBE": 1.65}, "host_settled_by_eV": {"r²SCAN": 0.02}, "in_r²SCAN": {"with_no_vacancy": {"distance_from_the_site_Å": 0.4, "neighbours": {"Ni": {"count": 4, "shortest_Å": 2.11, "mean_Å": 2.19}, "W": {"count": 4, "shortest_Å": 2.31, "mean_Å": 2.4}}, "charge_e": -0.67, "volume_Å³": 8.9, "moment_μB": 0.0}, "at_the_start": {"neighbours": {"Ni": {"count": 3, "shortest_Å": 2.12, "mean_Å": 2.17}, "W": {"count": 6, "shortest_Å": 2.43, "mean_Å": 2.6}}, "charge_e": -0.62, "volume_Å³": 10.0, "moment_μB": 0.0, "atoms_near": "Ni -1.09 1.76 0.46; Ni 0.14 -1.89 1.03; Ni -0.44 -1.81 -1.22; W 2.18 -1.05 -0.22; W -1.75 0.33 -1.75; W 1.35 2.08 -0.47; W 0.96 -0.08 -2.35; W -1.20 -0.08 2.40; W 0.86 1.71 2.18; Ni 1.66 -0.76 2.35; W -2.13 -2.49 0.83; Ni 3.08 0.91 1.41; Ni -3.40 1.16 -0.03"}}}], "run_times": ["r²SCAN relaxations and elastic bands in our DFT code, for a hop into a vacancy, 4 runs (99 atoms): 25 to 39 s each on one H200.", "searches for lower electronic states, and single points in r²SCAN, PBEsol and RPBE, in our DFT code, 6 runs (99 to 100 atoms): 46 to 142 s each on one H200.", "a search for paths on the learned potential PET-MAD-S 1.6, 4 runs (99 atoms): 506 to 767 s each on 4 vCPUs (AMD EPYC).", "r²SCAN relaxations and elastic bands in our DFT code, for a hop into a vacancy, 4 runs (99 atoms): 16 to 102 s each on one H100.", "searches for lower electronic states, and single points in r²SCAN, PBEsol and RPBE, in our DFT code, 11 runs (99 to 100 atoms): 38 to 140 s each on one H100.", "r²SCAN relaxations in our DFT code, of a guest on the host's site, 4 runs (100 atoms): 201 to 338 s each on 8 vCPUs (AMD EPYC 9755).", "r²SCAN relaxation of an element's crystal in our DFT code, 3 runs (1 to 12 atoms): 7 to 9 s each on 8 vCPUs (AMD EPYC).", "PBEsol relaxation of an element's crystal in our DFT code, 3 runs (1 to 12 atoms): 7 s each on 8 vCPUs (AMD EPYC).", "RPBE relaxation of an element's crystal in our DFT code, 3 runs (1 to 12 atoms): 7 to 8 s each on 8 vCPUs (AMD EPYC)."]}